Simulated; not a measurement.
{"formula": "BiB2O4(OH)", "space_group": "P3_1", "property": "Bader charges", "method": {"name": "r²SCAN, with Bader's analysis of the density", "program": "our DFT code", "known_error": "In our tests on over 100 crystals, our DFT code's and VASP's mean charges of an element differed by 0.01 e in the median, and by about 0.3 e at most, in perchlorates, where our DFT code's match a calculation with all the electrons."}, "notes": ["Sites are numbered by element in the order of the structure's list, and are given only where an element's atoms differ by 0.05 e or more.", "A Bader charge is not an oxidation state: in a salt it's usually smaller, and in an alloy it also counts how the atoms share the space.", "Our own script averages the atoms' charges, and gives any maximum of the density on a bond between two like atoms of a non-metal or metalloid to those atoms.", "The values leave out spin–orbit coupling.", "The remaining notes are on the crystal's structure and ground state.", "With spin–orbit coupling a gap in r²SCAN is usually too narrow, so it needn't be nearer the real one than the gap without."], "values": {"mean_charges_e": {"Bi": 2.07, "H": 0.59, "B": 2.44, "O": -1.51}, "charges_of_unlike_sites_e": {"O1": -1.57, "O2": -1.58, "O3": -1.39, "O4": -1.58, "O5": -1.4}, "mean_basin_volumes_Å3": {"Bi": 17.6, "H": 1.8, "B": 1.2, "O": 12.9}}, "structure": {"cell": {"a": 6.688, "c": 6.681}, "sites": [["Bi", "3a", 0.0505, 0.4328, 0], ["H", "3a", 0.5681, 0.2388, 1.0093], ["B", "3a", 0.1105, 0.103, 0.402], ["B", "3a", 0.3899, 0, 0.2156], ["O", "3a", 0.0125, 0.0677, 0.9293], ["O", "3a", 0.1335, 0.3353, 0.4081], ["O", "3a", 0.144, 0.5765, 0.6929], ["O", "3a", 0.3405, 0.1487, 0.3438], ["O", "3a", 0.5455, 0.3968, 0.7694]], "relaxed_in": "r²SCAN", "starting_structure": "a calculated one from the Materials Cloud three-dimensional crystals database, as copied in the data set Massive Atomic Diversity"}, "ground_state": {"method": "r²SCAN", "program": "our DFT code", "energy_above_hull_meV_per_atom": 5, "magnetic_order": "none"}, "notes_on_the_results": {"notes": ["The remaining notes are on the crystal's structure and ground state.", "Without spin–orbit coupling, a wide gap in r²SCAN of an oxide of Bi is typically within about 10% of the measured edge of absorption."]}, "run_times": {"this_property": ["Our DFT code, r²SCAN single point with Bader charges (27 atoms, 150 k-points): 21 s on 16 vCPUs (AMD EPYC)."]}}